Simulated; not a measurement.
{"material": "amorphous Si₉₁B₉ oxynitride with 55% N", "family": "silicate glasses and oxynitrides", "design": {"base": "Si", "second": "B", "second_percent": 9, "third": null, "third_percent": 0, "fourth": null, "fourth_percent": 0, "nitrogen": 55}, "nominal_atomic_percent": {"B": 3.55, "N": 33.29, "O": 27.24, "Si": 35.92}, "method": "One cell of this glass, which learned potentials quenched from the melt and DFT then relaxed. One cell's values scatter about the glass's. Springs kept the hot anions from pairing. So fast a quench leaves more disorder than a real glass has, and the composition may really crystallise or unmix. VASP then calculated the cells in r²SCAN+rVV10 at one k-point, without spin. A cell counts as relaxed if no force is over 0.15 eV/Å. A learned potential proposes how the ions follow a strain or a field, and directions in which it slides are pinned. That can leave one cell's modulus a fifth too high. The moduli are Voigt's averages, an upper bound. Neighbours are counted within 1.32 times the cation's usual distance to its three nearest anions, and their means are over the cations. The mean bond length averages each kind of bond's median. The formation energy is from the elements' crystals and molecules, whose runs had their own cutoff and k-meshes, with no correction. The electrons' responses are plain r²SCAN's. The spectrum is of independent electrons on a finer mesh, with the empty bands raised by HSE06's shift. Tauc's line is fitted where α is 30,000 to 200,000 per cm, and no gap is given where it ends well below the cells' lowest transitions. The index is at 633 nm, from ε∞ in a finite field, with that spectrum's dispersion.", "check_against_measurements": {"summary": "Against measurements on dense films and bulk glasses of oxides and oxynitrides, this method's mean error, and its root-mean-square error in a change, were: density 1% low and 5% (45 cases); Young's modulus 18% low and 21% (29 cases); index 1% high and 3% (34 cases); dielectric constant κ 3% low and 37% (76 cases); Tauc gap 13% low and 23% (31 cases, and 1 with no value). Over amorphous materials of all sorts, they were 1% high and 2% for 50 bond lengths, and 1% high and 13% for 53 coordination numbers. No formation energy or thermal conductivity was compared.", "properties": {"density": {"bar": "met", "least_change_taken_as_resolved": "12%"}, "Young's modulus": {"bar": "missed, with an error in a change of 21% (23% among films), against a bar of 11% and 64% for predicting no change", "least_change_taken_as_resolved": "26%"}, "refractive index": {"bar": "missed, with an error in a change of 4.1% among films, against a bar of 3.5% and 19% for predicting no change", "least_change_taken_as_resolved": "7%"}, "dielectric constant κ": {"bar": "missed, with an error in a change of 37% (45% among films), against a bar of 15% and 90% for predicting no change", "least_change_taken_as_resolved": "57%"}, "Tauc gap": {"bar": "missed, with an error in a change of 23%, against a bar of 9% and 39% for predicting no change", "least_change_taken_as_resolved": "26%"}, "mean bond length": {"bar": "missed, with an error in a change of 2.7% among films, against a bar of 2% and 22% for predicting no change", "least_change_taken_as_resolved": "4%"}, "mean coordination number": {"bar": "missed, with an error in a change of 13% (15% among films), against a bar of 10% and 69% for predicting no change", "least_change_taken_as_resolved": "17%"}}}, "caution": "Some of these results are doubtful; see the notes after them.", "atoms_in_the_cell": {"B": 3, "N": 33, "O": 27, "Si": 36}, "density_g_per_cm3": 2.733, "youngs_modulus_gpa": 168.764, "mean_coordination": 3.974, "mean_bond_length_angstrom": 1.687, "formation_energy_ev_per_atom": -1.796, "bulk_modulus_gpa": 119.622, "shear_modulus_gpa": 66.712, "failures": [], "structure_from_the_learned_potential": {"cubic_cell_side_angstrom": 10.566, "positions_angstrom": {"B": [[8.123, 8.912, 9.644], [4.613, 4.571, 10.468], [7.422, 10.429, 4.345]], "N": [[9.276, 3.698, 10.137], [10.555, 1.326, 5.325], [9.212, 7.133, 3.424], [4.066, 5.069, 9.105], [2.242, 1.474, 0.132], [4.038, 7.772, 2.694], [3.609, 1.717, 8.284], [6.752, 10.362, 5.623], [4.094, 9.221, 9.319], [0.797, 1.409, 8.063], [9.737, 6.411, 0.33], [8.158, 2.168, 6.473], [6.337, 6.615, 4.136], [1.526, 7.848, 3.792], [0.691, 5.611, 4.513], [6.353, 0.773, 8.019], [4.194, 10.374, 6.661], [6.915, 4.162, 8.097], [9.137, 10.131, 7.008], [10.24, 4.75, 2.017], [7.872, 7.498, 5.853], [8.532, 7.919, 8.583], [1.655, 10.029, 6.692], [6.344, 3.096, 2.179], [10.493, 7.695, 6.269], [4.777, 5.455, 1.194], [2.568, 9.725, 1.519], [2.562, 1.731, 5.614], [5.121, 1.218, 10.522], [6.836, 9.497, 9.869], [8.046, 1.141, 3.987], [7.711, 1.82, 9.932], [6.283, 4.399, 10.361]], "O": [[2.883, 7.398, 0.313], [7.594, 5.629, 1.92], [5.918, 6.923, 9.384], [7.219, 4.556, 5.532], [2.364, 5.71, 2.294], [5.95, 8.611, 7.502], [6.479, 0.676, 2.042], [1.33, 4.754, 10.024], [3.871, 1.546, 2.302], [3.082, 10.02, 4.13], [3.587, 6.054, 4.629], [2.723, 7.978, 7.45], [8.966, 2.026, 1.758], [1.353, 3.336, 3.762], [7.55, 9.257, 3.63], [3.889, 3.389, 0.232], [1.812, 9.814, 9.419], [5.45, 2.581, 6.339], [9.369, 3.502, 4.279], [4.767, 8.374, 5.165], [10.259, 0.894, 10.431], [5.638, 6.049, 6.946], [0.564, 7.75, 8.921], [9.17, 8.977, 10.545], [2.124, 3.677, 7.658], [1.591, 5.863, 7.647], [1.408, 1.027, 2.964]], "Si": [[4.732, 7.136, 4.123], [1.195, 7.376, 7.455], [2.712, 8.852, 3.037], [5.681, 5.483, 8.54], [1.079, 0.809, 9.644], [2.211, 2.157, 7.322], [2.486, 0.872, 1.752], [7.539, 3.556, 9.57], [7.55, 1.835, 2.522], [9.153, 6.104, 1.969], [6.76, 6.109, 5.779], [7.668, 0.569, 6.895], [5.321, 1.766, 1.594], [2.155, 6.187, 3.831], [2.94, 9.514, 7.943], [1.337, 1.867, 4.381], [5.65, 8.484, 9.081], [6.513, 0.635, 9.722], [6.916, 3.371, 6.606], [7.725, 7.705, 4.127], [0.158, 0.361, 6.783], [10.441, 4.814, 0.242], [2.835, 0.031, 5.601], [0.059, 7.214, 4.536], [2.366, 4.902, 8.699], [2.916, 8.994, 10.563], [9.175, 2.064, 0.155], [9.773, 7.637, 9.767], [4.948, 1.346, 7.285], [9.047, 2.082, 5.0], [5.514, 9.335, 6.17], [3.724, 2.005, 9.979], [0.07, 4.296, 3.6], [3.573, 6.533, 1.545], [6.317, 4.728, 1.472], [8.962, 8.287, 6.953]]}}, "structure_relaxed_by_dft": {"cubic_cell_side_angstrom": 10.56, "positions_angstrom": {"B": [[8.11, 8.907, 9.658], [4.615, 4.582, 10.457], [7.413, 10.425, 4.341]], "N": [[9.28, 3.691, 10.119], [10.552, 1.331, 5.33], [9.209, 7.122, 3.418], [4.058, 5.083, 9.088], [2.234, 1.483, 0.139], [4.032, 7.772, 2.692], [3.608, 1.712, 8.29], [6.745, 10.364, 5.616], [4.084, 9.188, 9.308], [0.798, 1.412, 8.062], [9.747, 6.406, 0.327], [8.153, 2.176, 6.475], [6.333, 6.613, 4.12], [1.524, 7.844, 3.785], [0.686, 5.61, 4.507], [6.342, 0.772, 8.019], [4.19, 10.364, 6.66], [6.89, 4.164, 8.093], [9.126, 10.125, 6.993], [10.238, 4.745, 2.013], [7.862, 7.492, 5.844], [8.539, 7.931, 8.583], [1.65, 10.01, 6.691], [6.34, 3.086, 2.2], [10.478, 7.69, 6.263], [4.787, 5.472, 1.185], [2.563, 9.72, 1.516], [2.562, 1.726, 5.622], [5.121, 1.23, 10.526], [6.822, 9.486, 9.876], [8.05, 1.139, 3.989], [7.714, 1.814, 9.916], [6.288, 4.367, 10.377]], "O": [[2.859, 7.39, 0.32], [7.589, 5.632, 1.909], [5.94, 6.906, 9.356], [7.208, 4.553, 5.519], [2.371, 5.698, 2.295], [5.958, 8.611, 7.497], [6.491, 0.663, 2.042], [1.339, 4.742, 10.022], [3.873, 1.535, 2.307], [3.082, 10.018, 4.127], [3.59, 6.052, 4.631], [2.724, 7.957, 7.426], [8.963, 2.04, 1.754], [1.364, 3.337, 3.761], [7.544, 9.249, 3.625], [3.874, 3.41, 0.22], [1.814, 9.821, 9.418], [5.444, 2.578, 6.33], [9.366, 3.503, 4.276], [4.767, 8.372, 5.159], [10.255, 0.877, 10.435], [5.618, 6.044, 6.911], [0.576, 7.764, 8.918], [9.159, 8.959, 0.011], [2.13, 3.678, 7.647], [1.553, 5.853, 7.647], [1.402, 1.026, 2.969]], "Si": [[4.73, 7.137, 4.119], [1.187, 7.374, 7.442], [2.705, 8.851, 3.038], [5.66, 5.484, 8.502], [1.08, 0.814, 9.64], [2.214, 2.156, 7.323], [2.478, 0.876, 1.754], [7.539, 3.555, 9.566], [7.556, 1.834, 2.53], [9.148, 6.101, 1.961], [6.754, 6.11, 5.758], [7.657, 0.572, 6.896], [5.327, 1.753, 1.607], [2.154, 6.177, 3.833], [2.938, 9.492, 7.933], [1.343, 1.87, 4.385], [5.65, 8.47, 9.073], [6.505, 0.631, 9.723], [6.904, 3.37, 6.596], [7.722, 7.698, 4.113], [0.157, 0.362, 6.786], [10.443, 4.809, 0.241], [2.832, 0.025, 5.601], [0.059, 7.213, 4.532], [2.362, 4.907, 8.685], [2.91, 8.987, 10.555], [9.174, 2.057, 0.149], [9.774, 7.64, 9.76], [4.938, 1.344, 7.282], [9.045, 2.087, 5.005], [5.515, 9.334, 6.165], [3.721, 2.014, 9.984], [0.076, 4.294, 3.598], [3.572, 6.533, 1.545], [6.308, 4.717, 1.481], [8.951, 8.284, 6.95]]}}, "notes_on_the_results": {"known_limit": "Over the 6 cells of amorphous Si₉₁B₉ oxynitride with 55% N, 2 of the 21 B atoms have only two neighbours. The learned potential's fast quench often leaves such atoms, so boron's coordination here, and the properties that depend on it, needn't be a real glass's."}, "run_times": ["melt and quench on the learned potential PET-MAD-S 1.6 (with VASP's single points, to correct its pressure), 6 runs (99 to 104 atoms): 5,808 to 7,822 s each on 4 vCPUs (AMD EPYC).", "r²SCAN+rVV10 relaxation in VASP, 6 runs (99 to 104 atoms): 171 to 555 s each on 16 vCPUs (AMD EPYC, Intel Xeon).", "r²SCAN response to a field in VASP, 4 runs (99 to 104 atoms): 527 to 1,123 s each on 16 vCPUs (AMD EPYC, Intel Xeon).", "r²SCAN+rVV10 force constants in VASP, 4 runs (99 to 104 atoms): 421 to 791 s each on 16 vCPUs (AMD EPYC, Intel Xeon).", "r²SCAN+rVV10 elastic constants in VASP, 6 runs (99 to 104 atoms): 605 to 997 s each on 16 vCPUs (AMD EPYC, Intel Xeon).", "HSE06 levels in VASP, 4 runs (99 to 104 atoms): 70 to 136 s each on 16 vCPUs (AMD EPYC, Intel Xeon).", "r²SCAN optical spectrum in VASP, 4 runs (99 to 104 atoms): 287 to 577 s each on 16 vCPUs (AMD EPYC, Intel Xeon).", "r²SCAN response to a field in VASP (again, by damped steps, as the Born charges had missed their sum rule), 2 runs (99 to 104 atoms): 835 to 1,948 s each on 16 vCPUs (AMD EPYC, Intel Xeon)."]}